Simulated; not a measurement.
{"formula": "Ca2PdPt4Ga3", "space_group": "P-4m2", "property": "electric field gradients and quadrupole couplings", "method": {"name": "r²SCAN", "program": "our DFT code", "known_error": "These runs use's own PAW data, which differ from the ground state's."}, "notes": ["The gradients are for atoms at rest. Vzz is the tensor's principal value of largest size. A coupling is the size of eQVzz/h, for the isotope's tabulated quadrupole moment Q (Stone, IAEA, INDC(NDS)-0833, 2021). A site's number counts its element's sites in the structure's order.", "Spin–orbit coupling is left out, which can move the gradients at and beside Pt. In our tests it moved some heavy elements' by next to nothing, and Bi's in Bi₂Se₃ by over half."], "caution": "Some of these results are doubtful; see the notes after them.", "structure": {"cell": {"a": 4.072, "c": 11.179}, "sites": [["Ca", "2g", 0, 0.5, 0.2431], ["Pd", "1a", 0, 0, 0], ["Pt", "1c", 0.5, 0.5, 0.5], ["Pt", "1d", 0, 0, 0.5], ["Pt", "2g", 0, 0.5, 0.8476], ["Ga", "1b", 0.5, 0.5, 0], ["Ga", "2g", 0, 0.5, 0.6316]], "relaxed_in": "r²SCAN", "starting_structure": "a calculated one from the Alexandria database"}, "values": {"sites": {"Ca": {"Vzz_1e21_V_per_m2": 2.04, "asymmetry": 0.07, "isotope": "43Ca", "quadrupole_coupling_size_MHz": 2.01, "highest_NQR_line_MHz": 0.43}, "Pd": {"Vzz_1e21_V_per_m2": -1.96, "asymmetry": 0.0, "isotope": "105Pd", "quadrupole_coupling_size_MHz": 31.2, "highest_NQR_line_MHz": 9.37}, "Pt1": {"Vzz_1e21_V_per_m2": 16.6, "asymmetry": 0.0, "Vzz_axis": "along c"}, "Pt2": {"Vzz_1e21_V_per_m2": 17.0, "asymmetry": 0.0, "Vzz_axis": "along c"}, "Pt3": {"Vzz_1e21_V_per_m2": -18.0, "asymmetry": 0.77, "Vzz_axis": "along c (towards a neighbouring Ga)"}, "Ga1": {"Vzz_1e21_V_per_m2": null}, "Ga2": {"Vzz_1e21_V_per_m2": -8.15, "asymmetry": 0.01, "isotope": "69Ga", "quadrupole_coupling_size_MHz": 33.7, "highest_NQR_line_MHz": 16.9}}}, "ground_state": {"method": "r²SCAN", "program": "our DFT code", "energy_above_hull_meV_per_atom": 64, "magnetic_order": "none"}, "notes_on_the_results": {"notes": ["In 10²¹ V/m², Vzz comes out as −0.23 (asymmetry 0.00) at Ga1. That isn't given as a value, since it changes much with the k-points.", "By Löwdin's projections in our DFT code, Pt1's d orbitals hold 9.01 electrons, and dxy + dx²−y² − (dxz + dyz)/2 − dz² is −0.07, with z along the axis of Vzz; Pt2's d orbitals hold 9.02 electrons, and dxy + dx²−y² − (dxz + dyz)/2 − dz² is −0.08, with z along the axis of Vzz; Pt3's d orbitals hold 9.10 electrons, and dxy + dx²−y² − (dxz + dyz)/2 − dz² is +0.12, with z along the axis of Vzz. These counts move charge from anions to cations, so they compare only between sites with like neighbours, and to about 0.03 electron. A positive imbalance makes Vzz more positive, but uneven p orbitals, which aren't counted, often outweigh it.", "The gradient at Pd, Pt1, Pt2 and Pt3 is what is left of large parts that cancel. In our repeats of gradients over 0.3 × 10²¹ V/m² that passed our other checks, our DFT code's and VASP's sizes differed by over a quarter at 3 of 36 sites of Pd.", "At Ca, Pd and Ga2, a coarser mesh of k-points may change the gradient by up to a quarter, or by 0.04 × 10²¹ V/m² where it is small.", "We haven't compared a gradient at Pt1, Pt2 and Pt3 with measurement, so the known error doesn't cover it."]}, "run_times": {"this_property": ["Our DFT code, r²SCAN single point with electric field gradients (10 atoms, 2,000 k-points): 4.2 min on 4 vCPUs (Intel Xeon).", "Our DFT code, r²SCAN single point with electric field gradients on a coarser k-mesh as a check (10 atoms, 968 k-points): 65 s on 4 vCPUs (Intel Xeon).", "Our DFT code, r²SCAN single point (10 atoms, 432 k-points): 1.7 min on 4 vCPUs (Intel Xeon).", "Together these used 28 vCPU-minutes."]}}